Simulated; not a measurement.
{"formula": "NiCu3", "space_group": "Pm-3m", "property": "dilute substitutional solute", "of": {"solute": "Pd"}, "method": {"name": "r²SCAN supercell, relaxed in a fixed cell and corrected for its strain", "program": "dft", "known_error": "In pure non-magnetic metals, plain r²SCAN missed 22 measured heats of solution by 0.13 eV on average and up to 0.5, 32 changes of volume by 0.6 Å³ and up to 3.8, with transition metals' the worst, and 18 bindings with a vacancy by 0.07 eV and up to 0.2, and all three heats at saturation were 0.3 to 0.7 eV too high; no compound was checked."}, "notes": ["One atom of Pd took the place of one of Ni or Cu in a supercell of 64 atoms that repeats every 10.0 Å, and the atoms were relaxed in the fixed cell. Each of two unlike sites was calculated.", "No site between the atoms was calculated. Each relaxation kept its starting symmetry, so a lower form with less would have been missed. Zero-point motion and the entropy of vibrations are left out."], "structure": {"cell": {"a": 3.544}, "sites": [["Ni", "1a", 0, 0, 0], ["Cu", "3c", 0, 0.5, 0.5]], "relaxed_in": "r²SCAN", "starting_structure": "an ordered model of a disordered alloy, made by putting other elements into a structure from the Materials Project or the Crystallography Open Database and relaxing it with the learned potential PET-OMat"}, "values": {"replaces": "Ni", "heat_of_solution_from_its_element_eV": -0.38, "chemical_potential_of_the_replaced_atom_for_that_heat_from_its_element_eV": 0.0, "heat_of_solution_at_saturation_eV": 0.03, "change_of_volume_Å3_per_solute_atom": 5.3}, "ground_state": {"method": "r²SCAN", "program": "dft", "energy_above_hull_meV_per_atom": 32, "magnetic_order": "none"}, "notes_on_the_results": {"notes": ["Its heat of solution on Ni is −0.38 eV, counted from fcc Pd (space group Fm-3m, ferromagnetic in r²SCAN, unlike the real metal; the moments lower it by about 10 meV per atom), so dissolving it gives off heat. That is for the growth of the host that favours the solute most, with a chemical potential, counted from the element at 0 K, of 0.00 eV for Ni, in equilibrium with elemental Cu. It would be 0.03 eV on Cu, in the growth that favours each. At saturation the heat on Ni is 0.03 eV, with chemical potentials, counted from the elements at 0 K, of −0.40 eV for Pd and 0.00 eV for Ni, in equilibrium with elemental Ni and solid PdCu₈ from Alexandria. That heat depends on how stable solid PdCu₈ really is, for which only a predicted structure was used. With little or no cost even then, it may dissolve far beyond the dilute limit, or form a compound that isn't listed. The host lies 32 meV per atom above its competing phases, which set the chemical potentials. Its own atoms' are on average that much higher, and one element's may be several times that, which would shift the heats.", "Relaxing moves the nearest atoms: 12 Cu by 0.05 Å outwards on average. By the cell's stress and the host's bulk modulus, each atom of Pd would swell the crystal by 5.3 Å³, or 48% of a mean atom's volume. For the fixed cell's strain, 0.01 eV has been taken off its energy there. The Pd has next to no moment.", "The remaining notes are on the crystal's structure and ground state.", "Another structure of this formula, one built by analogy with a form of PdCu₃, in space group P4/mmm, lies 6 meV per atom below the crystal."]}, "run_times": {"this_property": ["Choice of a supercell: 2 s on 16 vCPUs (AMD EPYC).", "r²SCAN single point, 3 runs (4 atoms, 3,456 k-points): 5 to 6 s each on 4 vCPUs (AMD EPYC), summing to 17 s.", "r²SCAN single point, 4 runs (64 atoms): from 33 s (3×3×3 k-mesh, spin-polarised) to 1.8 min (6×6×6 k-mesh) on 16 vCPUs (AMD EPYC), summing to 4.5 min.", "r²SCAN relaxation in a fixed cell, 4 runs (64 atoms, 3×3×3 k-mesh): from 24 s (5 steps) to 44 s (4 steps) on 16 vCPUs (AMD EPYC), summing to 2.2 min.", "Together these used 1.8 vCPU-hours.", "Its runs, timed or not, include those on the perfect crystal, but not any shared ones behind its elements' energies and its competing phases."]}}